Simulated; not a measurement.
{"formula": "SrLaMg4", "space_group": "F-43m", "property": "electric field gradients and quadrupole couplings", "method": {"name": "r²SCAN", "program": "dft", "known_error": "In our tests on 74 crystals, 83 quadrupole couplings of various elements lay typically 10% from the measured ones, and within 25% four times in five, though small ones can be far off."}, "notes": ["The gradients are for atoms at rest. Vzz is the tensor's principal value of largest size. A coupling is the size of eQVzz/h, for the isotope's tabulated quadrupole moment Q (Stone, IAEA, INDC(NDS)-0833, 2021)."], "structure": {"cell": {"a": 8.936}, "sites": [["Sr", "4a", 0, 0, 0], ["La", "4c", 0.25, 0.25, 0.25], ["Mg", "16e", 0.6236, 0.6236, 0.6236]], "relaxed_in": "r²SCAN", "starting_structure": "a calculated one from the Alexandria database"}, "values": {"sites": {"Sr": {"Vzz_1e21_V_per_m2": 0.0}, "La": {"Vzz_1e21_V_per_m2": 0.0}, "Mg": {"Vzz_1e21_V_per_m2": 0.44, "asymmetry": 0.0, "Vzz_axis": "along ⟨111⟩", "isotope": "25Mg", "quadrupole_coupling_size_MHz": 2.1, "highest_NQR_line_MHz": 0.631}}}, "ground_state": {"method": "r²SCAN", "program": "dft", "energy_above_hull_meV_per_atom": 17, "magnetic_order": "none"}, "notes_on_the_results": {"notes": ["Among the atoms of Mg, Vzz lies along 4 different directions."]}, "run_times": {"this_property": ["r²SCAN single point with electric field gradients, 2 runs (6 atoms): 10 s (10×10×10 k-mesh) and 20 s (13×13×13 k-mesh) on 4 vCPUs (AMD EPYC)."]}}